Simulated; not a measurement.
{"formula": "Y2BiO5", "space_group": "P2_1/c", "property": "surface energy and work function", "of": {"face": "(2 1 -1)", "termination": "half a plane of O, with 2 O at 0.86 Å, half a plane of Y at 1.25 Å, O at 1.53 Å, YO2 at 1.91 Å, YBi at 2.29 Å, half a plane of O at 2.57 Å and YO2 at 2.72 Å beneath it as cut"}, "method": {"name": "r²SCAN on a slab", "program": "dft"}, "notes": ["The cut isn't flat, but goes round some atoms.", "The cut breaks 13.5 Y–O (2.25 to 2.60 Å) and 8.4 Bi–O (2.08 to 2.64 Å) bonds per nm², for the two new faces together.", "The slab is bare and stoichiometric. A learned potential (PET-OMat) chose its cut and starting positions, from which r²SCAN relaxed it, with its middle held.", "The values leave out spin–orbit coupling."], "caution": "Some of these results are doubtful; see the notes after them.", "values": {"surface_energy_J_per_m2": null, "work_function_eV": null}, "structure": {"cell": {"a": 9.365, "b": 7.313, "c": 6.683, "beta": 106.54}, "sites": [["Y", "4e", 0.0065, 0.1253, 0.2402], ["Y", "4e", 0.3408, 0.1295, 0.0418], ["Bi", "4e", 0.3313, 0.6189, 0.0568], ["O", "4e", 0.099, 0.127, 0.9463], ["O", "4e", 0.0993, 0.6202, 0.9709], ["O", "4e", 0.283, 0.6403, 0.3597], ["O", "4e", 0.2834, 0.1109, 0.3468], ["O", "4e", 0.4794, 0.1203, 0.7681]], "relaxed_in": "r²SCAN", "starting_structure": "a calculated one from the Alexandria database", "slab": {"atoms": 96, "thickness_A": 11.1, "surface_cell": {"a": 9.91, "b": 12.26, "gamma": 77.3}}}, "ground_state": {"method": "r²SCAN", "program": "dft", "energy_above_hull_meV_per_atom": 101, "magnetic_order": "none"}, "notes_on_the_results": {"notes": ["More than 3.5 Å below the face, neighbouring atoms move 1.5 Å against each other as the slab relaxes, so it may no longer be a piece of this crystal. So its figures are unreliable, and none is given as a value.", "The remaining notes are on the crystal's structure and ground state.", "The ground state's bands, in r²SCAN, touch or overlap only slightly, and that functional can close a real gap."], "on_the_method": {"known_error": "None applies, since it gives no value."}}, "run_times": {"this_property": ["The learned potential PET-OMat, first guess at the structure, which DFT may not use (32 atoms): 14 s on 4 vCPUs (AMD EPYC).", "The learned potential PET-OMat, screening and relaxations of candidate slabs, 6 runs: from 9 s (at most 128 atoms) to 16 min (at most 128 atoms, 14 faces) on 16 vCPUs, summing to 32 min.", "r²SCAN relaxation in a fixed cell, 6 runs (cell with vacuum): from 2.9 min (96 atoms, 12 k-points, 8 steps) to 21 min (128 atoms, 10 k-points, 28 steps) on 16 vCPUs (AMD EPYC), summing to 44 min.", "r²SCAN single point, 9 runs: from 81 s (32 atoms, 540 k-points) to 6.3 min (160 atoms, 16 k-points, cell with vacuum) on 16 vCPUs, summing to 33 min.", "r²SCAN single point with band energies, 4 runs (cell with vacuum): from 4.1 min (96 atoms, 30 k-points, bands at 14 k-points) to 8.5 min (160 atoms, 16 k-points, bands at 14 k-points) on 16 vCPUs (AMD EPYC), summing to 24 min.", "Together these used 35 vCPU-hours.", "These runs were for 6 cuts of its faces together."]}}